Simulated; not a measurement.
{"formula": "Y4FeZn", "space_group": "C2/c", "property": "relaxed structure and formation energy", "method": {"name": "r²SCAN", "program": "dft", "known_error": "On magnetic metals in our tests, it missed measured formation enthalpies by 0.08 eV per atom and volumes by 2% on average. Its competing phases and elements may have used any of our builds. Put on one zero, their energies agreed within 0.13 meV per atom in nine of ten, but about one magnetic run in fifty ended in another state."}, "notes": ["A learned potential took the relaxation's first steps, and DFT finished it. No distortion of lower symmetry was looked for, except any that an order of spins or orbitals brings, so the crystal may be unstable against one.", "The hull is built from a list of measured and predicted phases of these elements, in the same method. Most of those were relaxed by a learned potential and then loosely by DFT, which in a few left the potential's cell as it was.", "In our tests the cohesive energies of 22 transition metals missed by 0.4 eV per atom on average, and a compound carries its elements' errors in proportion.", "The states at the Fermi level are averaged over about 0.1 eV.", "A label such as Y1 counts that element's sites, in the structure's order.", "The formation energy is relative to hcp Y (ferromagnetic in r²SCAN, unlike the real metal; the moments lower that metal by about 40 meV per Y atom), ferromagnetic bcc Fe and hcp Zn.", "Our list of phases has no other structure of this formula, so none was compared.", "r²SCAN puts the magnetic metals Cr, Fe and Co too low in energy beside many of their compounds, so one that has been made can seem unstable, most of all where that element is among its competing phases. In our tests, the formation energies of CoSb, Co₂P, Zr₂Co, HfCo₂, FeGe, FeSi and Cr₃Si lay about 0.1 to 0.2 eV per atom above measured ones, but those of Pt's alloys with Cr or Fe (CrPt₃, FePt, FePt₃ and Fe₃Pt) lay about as far below.", "r²SCAN can give a metal moments that are too large, or that the real one lacks, and can choose the wrong order."], "caution": "Some of these results are doubtful; see the notes after them.", "values": {"formation_energy_eV_per_atom": -0.031, "energy_above_hull_meV_per_atom": 109, "cohesive_energy_eV_per_atom": 3.8, "band_gap_eV": 0.0, "states_at_fermi_level_per_eV_per_atom": 0.67, "unenhanced_sommerfeld_coefficient_mJ_per_K2_per_mol_of_atoms": 1.58, "density_g_per_cm3": 5.05, "volume_Å3_per_atom": 26.15, "magnetic_order": "antiferromagnetic", "kind_of_order_is_decided_in_this_method": true, "net_moment_μB_per_formula_unit": 0.0, "dimensions_of_bonding": 3, "is_polar": false, "nearest_neighbours_Å": {"Y–Fe": 2.78, "Y–Zn": 3.04}, "neighbours": {"Y1": "2 Fe at 2.78 and 2.83 Å, 2 Zn at 3.04 and 3.29 Å and 8 Y at 3.25 to 3.81 Å", "Y2": "2 Fe at 2.94 and 3.05 Å, 2 Zn at 3.13 Å and 8 Y at 3.41 to 3.81 Å", "Fe": "8 Y at 2.78 to 3.05 Å and 2 Fe at 3.11 Å", "Zn": "8 Y (2 at 3.04, 4 at 3.13 and 2 at 3.29 Å)"}, "lowest_mixture_of_other_formulas": [{"formula": "Y2Zn", "space_group": "Pnma", "share_of_atoms": 0.5, "formation_energy_eV_per_atom": -0.273, "structure_is_from": "OQMD"}, {"formula": "Y", "share_of_atoms": 0.29}, {"formula": "Y6Fe23", "space_group": "Fm-3m", "share_of_atoms": 0.21, "formation_energy_eV_per_atom": -0.017, "structure_is_from": "the Materials Project"}], "energy_above_that_mixture_meV_per_atom": 109}, "structure": {"cell": {"a": 8.376, "b": 12.513, "c": 6.21, "beta": 105.4}, "sites": [["Y", "8f", 0.1024, 0.1745, 0.0392], ["Y", "8f", 0.2078, 0.4213, 0.4108], ["Fe", "4e", 0, 0.0018, 0.25], ["Zn", "4e", 0, 0.628, 0.25]], "relaxed_in": "r²SCAN", "before_relaxation": {"source": "a calculated one from the Alexandria database", "space_group": "C2/c", "cell": {"a": 8.412, "b": 12.292, "c": 6.138, "beta": 104.8}, "sites": [["Y", "8f", 0.1038, 0.1663, 0.0362], ["Y", "8f", 0.2085, 0.4187, 0.4111], ["Fe", "4e", 0, 0.0025, 0.25], ["Zn", "4e", 0, 0.6292, 0.25]]}}, "notes_on_the_results": {"notes": ["In its magnetic order, a distortion shifts atoms by up to 0.02 Å, which is averaged out in the structure that is given."]}, "run_times": {"relaxation_and_ground_state": ["The learned potential PET-OMat, first guess at the structure, which DFT may not use (12 atoms): 9 s on 4 vCPUs (Intel Xeon).", "r²SCAN single point (12 atoms, 30 k-points, spin-polarised): 45 s on 4 vCPUs (AMD EPYC).", "r²SCAN single point, 21 runs: from 9 s (12 atoms, 160 k-points, light settings) to 2.1 min (24 atoms, 144 k-points, spin-polarised) on 16 vCPUs (AMD EPYC), summing to 19 min.", "r²SCAN relaxation, 2 runs (spin-polarised): 53 s (12 atoms, 150 k-points, 7 steps) and 91 s (24 atoms, 72 k-points, 5 steps) on 16 vCPUs (AMD EPYC).", "r²SCAN single point, with its SCF unconverged, 2 runs (12 atoms, spin-polarised, light settings): 3.0 min (150 k-points) and 3.0 min (144 k-points) on 16 vCPUs (AMD EPYC).", "r²SCAN single point, 4 runs (12 atoms, spin-polarised, light settings): from 2.2 min (144 k-points) to 5.0 min (160 k-points) on 16 vCPUs (AMD EPYC), summing to 14 min.", "r²SCAN single point with band energies (24 atoms, 144 k-points, bands at 244 k-points, spin-polarised): 3.9 min on 16 vCPUs (AMD EPYC).", "Together these used 12 vCPU-hours."]}}